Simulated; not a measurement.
{"formula": "AuRhSe4", "space_group": "C2/m", "property": "optical response and colour of a metal", "method": {"name": "r²SCAN", "program": "dft", "known_error": "In our tests on 21 metals, its reflectance near 633 nm missed the measured one by 4 percentage points in the median, but by 19 to 28 in copper, TiN and AuAl₂, and in an earlier test by 38 in VN."}, "notes": ["The spectrum is that of independent particles, without local fields or spin–orbit coupling. The free electrons' damping isn't calculated, but taken as 0.1 eV. The transitions between bands are smeared by 0.1 eV, and their lifetimes, which would smooth peaks and dips, are left out.", "A reflectance is a flat surface's at normal incidence, and the colour is that of its mirror reflection in daylight. They and ε are means over polarisations. The film is free-standing and has that mean ε, and the sunlight is AM1.5G. The sphere is far smaller than the wavelength, and a value for a range is a mean over photon energy."], "caution": "The crystal's structure or ground state is in some doubt; see the notes after the results.", "structure": {"cell": {"a": 11.681, "b": 3.732, "c": 6.963, "beta": 122.87}, "sites": [["Au", "2a", 0, 0, 0], ["Rh", "2d", 0, 0.5, 0.5], ["Se", "4i", 0.1129, 0, 0.7854], ["Se", "4i", 0.3384, 0, 0.6195]], "relaxed_in": "r²SCAN", "starting_structure": "a calculated one from the Alexandria database"}, "values": {"unscreened_plasma_energy_of_free_electrons_eV": null, "polarisation_of_plasmon_and_onset": "none, as they are those of the mean ε", "lowest_plasmon_eV": null, "interband_onset_eV": null, "reflectance_percent": {"450 nm": 53, "550 nm": 57, "633 nm": 57, "650 nm": 57}, "permittivity_at_633_nm": {"ε1": 2.4, "ε2": 28}, "interband_ε2": {"0.5 eV": 14, "0.75 eV": 20, "1 eV": 29, "1.25 eV": 34, "1.5 eV": 34, "2 eV": 27, "3 eV": 15, "5 eV": 7.2}, "colour_CIELAB": {"L*": 80, "a*": -1, "b*": 4, "C*": 4}, "sunlight_absorbed_by_an_opaque_piece_percent": 45, "daylight_through_a_10_nm_film_percent": 19, "width_of_hyperbolic_range_eV": 0.0, "absorption_of_a_small_sphere_in_water_um2_per_um3": {"400 to 700 nm": 12, "700 to 1350 nm": 2.9}, "mean_interband_ε2_from_800_to_2500_nm": 27}, "ground_state": {"method": "r²SCAN", "program": "dft", "energy_above_hull_meV_per_atom": 96, "magnetic_order": "none"}, "notes_on_the_results": {"notes": ["In this method it is a semimetal, whose few free carriers depend on how the Fermi level is smeared. Their plasma energy comes out about 1.0 eV (1.2 nearly perpendicular to the ab plane, 1.1 along b and 0.6 at 7° from a), which is too rough to count as a value, and the plasmon gets none either.", "Up to 8 eV, the mean ε₂ of the transitions between bands has a local peak of 34 at 1.4 eV. It is already over 1 at 0.3 eV, the lowest energy that is looked at, so no onset is given.", "At 633 nm, by axis, ε is −5.9 + 30i at 58° from c, −0.94 + 40i along b and 14 + 14i at 25° from a. Depending on the polarisation, the reflectance runs from 43 to 64%, a contrast of 21 points.", "The absorption of a small sphere of it in water has no strong, clear peak between 0.5 and 5 eV, but rises to 93 μm² per μm³ by 5 eV. The sphere's plasmon needs ε₁ near −3.5 and a small ε₂.", "From 1.78 eV to 5.27 eV, ε₁ is negative for one polarisation and positive for another, and that is the widest of several such stretches. But to count as hyperbolic it has to be larger in size than ε₂ in both, and no such range is 0.05 eV wide. Within that stretch it comes nearest at 4.80 eV, where ε is −3.2 + 3.6i along b and 5.4 + 9.8i at 7° from c.", "The remaining notes are on the crystal's structure and ground state.", "The crystal lies 96 meV per atom above another structure of this formula, one built by analogy with a form of AuIrSe₄, in space group P2/m.", "The ground state's bands, in r²SCAN, touch or overlap only slightly, and that functional can close a real gap."]}, "run_times": {"this_property": ["r²SCAN single point with independent-particle optics (6 atoms, 540 k-points, 93 bands, k·p interpolation between the k-points): 2.0 min on 4 vCPUs (Intel Xeon)."]}}